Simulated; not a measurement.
{"formula": "Pb3GeO5", "space_group": "P2_1", "property": "point defect", "of": {"defect": "Sb on Ge's site"}, "method": {"name": "DD-RSH-CAM supercell at one k-point, with the atoms held where r²SCAN left them after a search in PBEsol, and corrected for its size", "program": "VASP 6.6.1, with our DFT code for the band gap and the permittivities, and pydefect 0.10.1 for the correction", "known_error": "Seventeen donors' levels were 0.19 eV from measured ones on average, but the six deeper than 0.1 eV were 0.4 off and the worst 1.7."}, "notes": ["Charges from +1 to −1 were calculated, in a supercell of 72 atoms whose images lie 11.1 Å apart. There, at one mean-value k-point, away from Γ, VASP relaxed eleven defect structures with PBEsol, and then, with r²SCAN, the best at each charge that the defect held. A relaxation stops, often at its first step in the second functional, once it is predicted to gain under 4 meV more in the first or 8 meV in the second, and that gain is counted. One that runs out of steps may have up to 50 meV left. The size correction (after Kumagai and Oba) uses a static permittivity of 12 to 28 by axis.", "Only the nearest neighbours are listed, so longer bonds may be left out.", "In our tests on nine oxides of Zn, Cd or main-group metals, DD-RSH-CAM's gap was always wider than the measured one, by 0.7 eV on average. So this gap may be too wide, and levels may lie nearer one edge or both than is given.", "The remaining notes are on the crystal's structure and ground state.", "The gap in r²SCAN is typically 20 to 30% too narrow, by our tests.", "With spin–orbit coupling a gap in r²SCAN is usually too narrow, so it needn't be nearer the real one than the gap without."], "caution": "Some of these results are doubtful; see the notes after them.", "values": {"host_band_gap_eV": 3.96, "stable_charges": [1, -1], "transition_levels": [{"charges": "+1/-1", "above_valence_band_eV": 2.86, "below_conduction_band_eV": 1.09}]}, "structure": {"cell": {"a": 5.314, "b": 10.552, "c": 5.543, "beta": 93.17}, "sites": [["Pb", "2a", 0.0058, 0, 0.019], ["Pb", "2a", 0.0146, 0.7332, 0.4953], ["Pb", "2a", 0.476, 0.2487, 0.0526], ["Ge", "2a", 0.4758, 0.0082, 0.5536], ["O", "2a", 0.1248, 0.6936, 0.8933], ["O", "2a", 0.2, 0.5434, 0.4029], ["O", "2a", 0.3332, 0.0691, 0.8109], ["O", "2a", 0.3296, 0.0904, 0.3058], ["O", "2a", 0.4265, 0.8446, 0.5323]], "relaxed_in": "r²SCAN", "starting_structure": "a measured one from the Crystallography Open Database"}, "ground_state": {"method": "r²SCAN", "program": "our DFT code", "energy_above_hull_meV_per_atom": 0, "magnetic_order": "none"}, "notes_on_the_results": {"notes": ["VASP then ran DD-RSH-CAM on three of the defect's structures and on the perfect cell, with the atoms held. Those are the states that were stable in r²SCAN or might become so, and the hybrid hasn't tested any other charge. The valence-band top is the perfect cell's highest level, moved by r²SCAN's step from its k-point to the true top, and the gap of 4.0 eV is DD-RSH-CAM's by our DFT code. These values leave out spin–orbit coupling, which narrows the ground state's gap by 0.17 eV. DD-RSH-CAM's share of exact exchange falls from 100% at short range to 20% at long range, which is the inverse of the crystal's electronic permittivity, and is half way between at 0.4 Å.", "As the Fermi level rises through the gap, the defect's charge goes from +1 to −1. (+1/−1) lies 2.86 eV above the valence-band top and 1.09 eV below the conduction-band bottom. It takes more than one electron at once (negative U), and there the charge 0 lies 0.25 eV higher.", "Counting from the valence-band top, the study from r²SCAN's energies, in HSE06's gap of 3.3 eV, has (+1/−1) at 2.09 eV. That puts (+1/−1) 1.22 eV below HSE06's conduction-band bottom.", "At a charge of +1, it has 4 O at 1.88 Å, where Ge had 4 O at 1.76 Å. At a charge of −1, it has 4 O at 2.02 to 2.07 Å, where Ge had 4 O at 1.76 Å, and lies 0.6 Å off the site.", "At a charge of −1, DD-RSH-CAM leaves a force of 1.1 eV/Å, net of any in the perfect cell, on an atom, so that state might gain up to some tenths of an eV by relaxing.", "The remaining notes are on the crystal's structure and ground state.", "Learned potentials relaxed some other structures of this formula and put them higher, and DFT didn't calculate them, so one may still be lower."]}, "run_times": {"this_property": ["Our DFT code, r²SCAN DFPT permittivity and Born charges with their ground state (18 atoms, 48 k-points, further k-points of its own for the field's response): 50 s on 4 vCPUs (AMD EPYC 9R45).", "Our DFT code, RPA@r²SCAN dielectric matrix at one q-point with its ground state (18 atoms, 3 k-points, 1,295 empty bands, 150 eV screening cutoff): 83 s on 16 vCPUs (Intel Xeon).", "Our DFT code, DD-RSH-CAM single point (18 atoms, 45 k-points): 2.9 min on 16 vCPUs (AMD EPYC).", "Our DFT code, DD-RSH-CAM's screened stand-in single point with band energies (18 atoms, 45 k-points, bands at 2 k-points): 7.0 min on 16 vCPUs (Intel Xeon).", "Our DFT code, r²SCAN single point (18 atoms, 36 k-points): 20 s on 4 vCPUs (Intel Xeon 6975P-C).", "Our DFT code, HSE06 single point with band energies (18 atoms, 45 k-points, bands at 2 k-points): 2.7 min on 16 vCPUs (AMD EPYC).", "Our DFT code, r²SCAN single point with band energies (18 atoms, 64 k-points, bands at 4 k-points): 16 s on 4 vCPUs (AMD EPYC).", "Our DFT code, r²SCAN DFPT Γ-point phonons, permittivity and Born charges with their ground state (18 atoms, 48 k-points, further k-points of its own for the field's response): 83 s on 16 vCPUs (AMD EPYC).", "pydefect, finite-size charge corrections, 12 runs: 2 to 3 s each on 4 vCPUs (AMD EPYC), summing to 30 s.", "Its runs, timed or not, include those on the perfect crystal, and the semilocal search for the defect's structures."]}}